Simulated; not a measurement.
{"formula": "Al2BiSb", "space_group": "I-42d", "property": "Mössbauer parameters", "of": {"nucleus": "121Sb"}, "method": {"name": "r²SCAN+rVV10", "program": "dft", "known_error": "In our tests its isomer shifts missed 16 measured ones by 0.5 mm/s on average, and its quadrupole couplings missed 83 measured ones of various elements, three of them Sb's, by 10% in the median."}, "notes": ["The parameters are for atoms at rest. Velocities are for the γ ray of 37.13 keV. The coupling is eQVzz, for the ground level's tabulated quadrupole moment Q of −543 mb (Stone, IAEA, INDC(NDS)-0833, 2021).", "The isomer shift is against InSb, from the density at the nucleus by a straight line that is fitted to the measured shifts of 16 sites. In our tests that line put InSb itself at +0.47 mm/s, and not at zero. How well it ranks similar crystals hasn't been tested.", "Spin–orbit coupling is left out, which can move the gradients at and beside Bi and Sb. In our tests it moved some heavy elements' by next to nothing, and Bi's in Bi₂Se₃ by over half.", "The remaining notes are on the crystal's structure and ground state.", "The ground state's two gaps alone don't show whether spin–orbit coupling has inverted the bands.", "Without spin–orbit coupling, the gap in r²SCAN+rVV10 of a compound of Pb, Bi or Po can be far wider than the real one, as it is in PbTe and Bi₂Te₃.", "With spin–orbit coupling a gap in r²SCAN+rVV10 is usually too narrow, unless the bands are inverted, so it needn't be nearer the real one than the gap without."], "structure": {"cell": {"a": 6.247, "c": 12.489}, "sites": [["Al", "8d", 0.2591, 0.25, 0.125], ["Bi", "4a", 0, 0, 0], ["Sb", "4b", 0, 0, 0.5]], "relaxed_in": "r²SCAN+rVV10", "starting_structure": "a calculated one from the Alexandria database"}, "values": {"sites": {"Sb": {"isomer_shift_mm_per_s": 1.33, "quadrupole_coupling_mm_per_s": -0.13, "Vzz_1e21_V_per_m2": 0.3, "asymmetry": 0, "Vzz_axis": "along c"}}}, "ground_state": {"method": "r²SCAN+rVV10", "program": "dft", "energy_above_hull_meV_per_atom": 14, "magnetic_order": "none"}, "notes_on_the_results": {"notes": ["By Löwdin's projections, Sb's valence shell holds 1.42 s and 3.62 p electrons, of which the p orbital along the axis of Vzz holds 1.21 electrons, and the two across it 1.21 each on average. These counts move charge from anions to cations, so they compare only between sites with like neighbours, and to about 0.03 electron. In our tests an imbalance of under 0.2 electron followed the gradient poorly. In a few test crystals an s electron was worth about −19 mm/s of shift, and a p electron +1."]}, "run_times": {"this_property": ["r²SCAN+rVV10 single point with electric field gradients (8 atoms, 147 k-points): 20 s on 4 vCPUs (AMD EPYC).", "r²SCAN+rVV10 single point (8 atoms, 147 k-points): 23 s on 4 vCPUs (AMD EPYC).", "Together these used 2.9 vCPU-minutes."]}}